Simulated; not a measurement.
{"formula": "AgCd2GaS4", "space_group": "Pmn2_1", "property": "point defect", "of": {"defect": "Ag on Cd's site"}, "method": {"name": "DD-RSH-CAM supercell at one k-point, with the atoms held where r²SCAN left them after a search in PBEsol, and corrected for its size", "program": "VASP 6.6.1, with our DFT code for the band gap and the permittivities, and pydefect 0.10.1 for the correction", "known_error": "This sort of defect wasn't checked systematically, but donors' levels deeper than 0.1 eV were 0.4 eV from measured ones on average, and anion vacancies' 0.2 eV."}, "notes": ["Charges from +3 to −3 were calculated, in a supercell of 48 atoms whose images lie 9.6 Å apart. There, at one mean-value k-point, away from Γ, VASP relaxed 20 defect structures with PBEsol, and then, with r²SCAN, the best at each charge that the defect held. A relaxation stops, often at its first step in the second functional, once it is predicted to gain under 4 meV more in the first or 8 meV in the second, and that gain is counted. One that runs out of steps may have up to 50 meV left. The size correction (after Kumagai and Oba) uses a static permittivity of 8.8 to 9.2 by axis.", "The remaining notes are on the crystal's structure and ground state.", "r²SCAN puts Cu's and Ag's filled d levels too high, so such a compound's gap is typically 0.6 to 1.1 eV too narrow, and can close."], "caution": "Some of these results are doubtful; see the notes after them.", "structure": {"cell": {"a": 8.178, "b": 6.926, "c": 6.631}, "sites": [["Ag", "2a", 0, 0.1596, 0], ["Cd", "4b", 0.2472, 0.3239, 0.496], ["Ga", "2a", 0, 0.8228, 0.4998], ["S", "2a", 0, 0.1338, 0.6146], ["S", "2a", 0, 0.8201, 0.1557], ["S", "4b", 0.2324, 0.6749, 0.6125]], "relaxed_in": "r²SCAN", "starting_structure": "a measured one from the Crystallography Open Database"}, "values": {"stable_charges": null, "transition_levels": null}, "ground_state": {"method": "r²SCAN", "program": "our DFT code", "energy_above_hull_meV_per_atom": 0, "magnetic_order": "none"}, "notes_on_the_results": {"notes": ["VASP then ran DD-RSH-CAM on six of the defect's structures and on the perfect cell, with the atoms held. Those are the states that were stable in r²SCAN or might become so, and the hybrid hasn't tested any other charge. The valence-band top is the perfect cell's highest level, moved by r²SCAN's step from its k-point to the true top, and the gap of 2.8 eV is DD-RSH-CAM's by our DFT code. DD-RSH-CAM's share of exact exchange falls from 100% at short range to 18% at long range, which is the inverse of the crystal's electronic permittivity, and is half way between at 0.4 Å.", "Its levels in DD-RSH-CAM aren't settled, since at a charge of +1 a carrier has a wide orbital, which in so small a cell gains up to 0.3 eV too much by exchange with itself.", "Counting from the valence-band top, the study from r²SCAN's energies, in HSE06's gap of 2.2 eV, has (0/−1) at 0.75 eV. That puts (0/−1) 1.48 eV below HSE06's conduction-band bottom.", "These further numbers aren't settled. By DD-RSH-CAM's own states, at +3, +2, +1, 0 and −1, (+2/+1) lies 0.11 eV above the valence-band top, (+1/0) lies 0.18 eV above the valence-band top and (0/−1) lies 0.73 eV above the valence-band top. The energy of so spread a hole depends on the cell. At its one k-point, the perfect crystal's highest filled level lies 0.16 eV below the valence-band top, and the hole gains up to 0.30 eV by exchange with itself."]}, "run_times": {"this_property": ["Our DFT code, r²SCAN DFPT permittivity and Born charges with their ground state (16 atoms, 48 k-points, 180-point k-mesh for the density and further k-points of its own for the field's response): 4.9 min on 16 vCPUs (Intel Xeon).", "Our DFT code, RPA@r²SCAN dielectric matrix at one q-point with its ground state (16 atoms, 2 k-points, 1,567 empty bands, 150 eV screening cutoff): 2.3 min on 16 vCPUs (Intel Xeon).", "Our DFT code, DD-RSH-CAM single point (16 atoms, 36 k-points): 2.9 min on 16 vCPUs (Intel Xeon).", "Our DFT code, r²SCAN single point (16 atoms, 36 k-points): 11 s on 4 vCPUs (AMD EPYC).", "Our DFT code, HSE06 single point (16 atoms, 36 k-points): 1.9 min on 16 vCPUs (AMD EPYC).", "Our DFT code, r²SCAN single point with band energies (16 atoms, 54 k-points, bands at 4 k-points): 26 s on 4 vCPUs (AMD EPYC).", "Our DFT code, r²SCAN DFPT Γ-point phonons, permittivity and Born charges with their ground state (16 atoms, 48 k-points, 180-point k-mesh for the density and further k-points of its own for the field's response): 3.2 min on 16 vCPUs (AMD EPYC).", "pydefect, finite-size charge corrections, 33 runs: 2 to 3 s each on 4 vCPUs (AMD EPYC), summing to 75 s.", "Its runs, timed or not, include those on the perfect crystal, and the semilocal search for the defect's structures."]}}